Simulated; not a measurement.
{"formula": "Cs3BaPb2Cl9", "space_group": "P-3m1", "property": "band gap", "method": {"name": "HSE06, without phonons or spin–orbit coupling, but for the values that name the coupling", "program": "dft", "known_error": "In our tests on ten halides of Tl or Pb, HSE06 without spin–orbit coupling missed the measured gap by 0.3 eV on average, either way."}, "notes": ["The change that spin–orbit coupling makes to the gap is from HSE06 made self-consistent with it.", "In our tests on five halides of Tl or Pb, HSE06's gap with the coupling was 0.4 to 1.0 eV narrower than the measured one."], "structure": {"cell": {"a": 7.955, "c": 10.396}, "sites": [["Cs", "1a", 0, 0, 0], ["Cs", "2d", "1/3", "2/3", 0.2718], ["Ba", "1b", 0, 0, 0.5], ["Pb", "2d", "1/3", "2/3", 0.8351], ["Cl", "3e", 0.5, 0, 0], ["Cl", "6i", 0.1628, 0.8372, 0.6892]], "relaxed_in": "r²SCAN+rVV10", "starting_structure": "a calculated one from the Alexandria database"}, "values": {"band_gap_eV": 4.17, "gap_type": "direct", "valence_top_at": "Γ", "conduction_bottom_at": "Γ", "least_direct_gap_eV": 4.17, "band_gap_with_spin_orbit_eV": 3.19, "least_direct_gap_with_spin_orbit_eV": 3.19}, "ground_state": {"method": "r²SCAN+rVV10", "program": "dft", "energy_above_hull_meV_per_atom": 64, "band_gap_eV": 3.71, "band_gap_with_spin_orbit_eV": 2.73, "magnetic_order": "none"}, "run_times": {"this_property": ["HSE06 single point with band energies (15 atoms, 18 k-points, bands at 1 k-point): 23 s on 16 vCPUs (Intel Xeon).", "HSE06 single point (15 atoms, 9 k-points): 15 s on 16 vCPUs (Intel Xeon).", "HSE06+SOC single point (15 atoms, 9 k-points): 83 s on 16 vCPUs (Intel Xeon).", "Together these used 32 vCPU-minutes."]}}